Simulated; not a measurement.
{"fragment": "Al(C2H5)F2", "formula": "AlC2H5F2", "face": "RuAl(110)", "about": "Part of a network of reactions for the thermal atomic layer deposition of RuAl on itself. The slab was cut from the crystal at rev-vdW-DF2's lattice (a = 2.993 Å), and is 6.3 Å thick, with its lowest 50% of atoms held and Al and Ru outermost. In rev-vdW-DF2 its surface energy is 42% above that of the lowest face that was tried, (100), at chemical potentials midway between those of the film's equilibria with its two neighbouring solids. In rev-vdW-DF2's tests of this slab with Cl, CO and an adatom, a finer k-mesh than the energies' moved an energy of adsorption by up to 0.007 eV (0.4%), a wider cell (where the site was the same) by 0.01 eV (0.6%), and more held layers by 0.05 eV (2.7%), where the percentages are of those energies' mean size. The clean slab has no moment in rev-vdW-DF2, but r²SCAN+rVV10 has a magnetic state that is 1 meV an atom lower, which isn't used.", "method": "Plane-wave PAW DFT. rev-vdW-DF2 made the structures and vibrations, from starts that learned potentials proposed, and r²SCAN+rVV10, optB88-vdW and RPBE are single points on those structures. optB88-vdW is close kin to rev-vdW-DF2, so their agreement shows little, and RPBE has no dispersion, so it binds large fragments too weakly. A star marks what is adsorbed. Each fragment is alone in its cell on a clean face, where a film that grows is crowded and rough. Energies are electronic, with no zero-point energy unless they say so. The slab is Al32Ru32, with its lowest 32 atoms held, in a cell of 1.01 nm² by 22.5 Å, with a dipole correction. Its k-mesh is 2×2 shifted for structures and 3×3 for energies, which are extrapolated from a Gaussian smearing of 0.2 eV. Each energy had a search for lower electronic states. rev-vdW-DF2's also tested for a magnet, and the other methods have spin only where it found one. Free molecules and solids were relaxed in rev-vdW-DF2 too, in cells and meshes of their own, and each method has one cutoff for them and the slab. Atoms count as bonded within 1.22 times the sum of their covalent radii plus 0.1 Å, and hollows of different stacking aren't told apart. Wavenumbers are with the slab held still, so by the reduced mass the stretch of a bond to one of its atoms is too low, by up to about half where that atom is much the lighter.", "search": "The learned potential PET-MAD relaxed 112 starts, which were made by docking it at random sites. It then tried 96 changes to the lowest. Another learned potential relaxed 144 more starts. DFT relaxed 5 of the proposed structures.", "known_errors": ["Against 9 binding energies of H, O and small molecules on Ru, Rh and Ir, derived from measurements, the mean absolute error was 0.33 eV (29% of the mean size) in rev-vdW-DF2, 0.49 (43%) in r²SCAN+rVV10, 0.33 (29%) in optB88-vdW and 0.29 (25%) in RPBE. In rev-vdW-DF2, all of them were too strong. RPBE's error is mostly that of NH₃ and two alkanes, which it binds too weakly or not at all. In rev-vdW-DF2, 7 differences between them of over 0.2 eV (0.61 on average) were 25% off, and 100% had the right sign. So rev-vdW-DF2 missed our pass mark (0.2 eV and 25%, with differences under 50% off and 85% right in sign). Trends between faces are barely tested. No measured case had a halogen, a precursor or a large ligand, or was on Mo or a compound.", "In all 26 whole reactions that were checked against tabulated enthalpies (of metal halides, carbonyls and RuO₄), all four methods put the way from the gaseous precursor to the film too far uphill, by a mean 1.6 to 1.9 eV a molecule (47% to 57% of the mean size). Their spread doesn't show this error, and how it's shared among the steps is unknown.", "A random 75 early fragments were searched again, about three times as hard and from another seed. In rev-vdW-DF2 that found a state over 0.1 eV lower (3% of a mean formation energy) in 6 of them, by at most 0.8 eV. The larger ones among them had had about 50 to 65 starts on PET-MAD, where later ones have 112."], "first_starts_that_became_something_else_on_PET-MAD": {"AlF2* + C2H5*": 2}, "adsorption_energy_eV": {"reaction": "Al(C2H5)F2(g) → Al(C2H5)F2*", "rev-vdW-DF2": -1.84, "r²SCAN+rVV10": -2.19, "optB88-vdW": -1.79, "RPBE": -0.69, "range": "1.50 eV, 92% of their mean size (0.40 eV without RPBE)", "signs": "agree"}, "formation_energy_eV": {"reaction": "Al(solid) + 2 CH4(g) + 2 HF(g) → Al(C2H5)F2* + 2.5 H2(g)", "rev-vdW-DF2": -3.1, "r²SCAN+rVV10": -3.31, "optB88-vdW": -3.34, "RPBE": -1.63, "range": "1.71 eV, 60% of their mean size (0.24 eV without RPBE)", "signs": "agree"}, "desorption": {"about": "Whole, by detailed balance with an ideal gas, assuming that every collision sticks with no barrier, on 15 sites a nm². It may react sooner. The adsorbate's atoms vibrate harmonically on a rigid slab, with imaginary modes and those under 50 cm⁻¹ raised to that, which understates the entropy of what is loosely bound.", "°C": [200, 300, 400], "rev-vdW-DF2_zero_point_change_on_adsorbing_eV": -0.01, "free_energy_of_adsorption_at_10_Pa_eV": {"rev-vdW-DF2": [-0.44, -0.15, 0.14], "r²SCAN+rVV10": [-0.78, -0.5, -0.21], "optB88-vdW": [-0.39, -0.1, 0.19], "RPBE": [0.71, 1.0, 1.29]}, "log10_rate_constant_per_s": {"rev-vdW-DF2": [-0.8, 2.6, 4.9], "r²SCAN+rVV10": [-4.4, -0.5, 2.3], "optB88-vdW": [-0.2, 3.0, 5.2], "RPBE": [11.5, 12.7, 13.5], "range": [15.9, 13.2, 11.2], "range_without_RPBE": [4.2, 3.5, 2.9]}}, "in_rev-vdW-DF2": {"bonded": "Al to 2 Al and 2 Ru; C to 1 Ru; H to 1 Ru; F to 1 Al", "bonds_to_the_slab_Å": {"Al1–Ru(s)": [2.49, 2.56], "Al1–Al(s)": [2.7, 3.05], "C2–Ru(s)": [2.29], "H6–Ru(s)": [1.96], "F10–Al(s)": [2.02]}, "own_bonds_Å": {"Al1–C2": 2.31, "C2–C5": 1.53, "C5–H6": 1.14, "Al1–F9": 1.67, "Al1–F10": 1.8}, "bader_charge_e": 0.02, "bader_charges_e": {"Al1": 2.23, "C2": -0.35, "C5": 0.02, "F9": -0.87, "F10": -0.94}, "work_function_eV": {"clean": 4.91, "with_it": 5.09}, "d_band_centre_of_the_bonded_atoms_when_clean_eV": -0.83, "largest_move_of_a_slab_atom_Å": 0.21, "wavenumbers_cm-1": "75 79 90 122 148 173 186 196 208 254 298 352 429 526 582 795 893 952 987 1189 1292 1321 1383 1389 1464 2493 2783 2907 2954 3006", "poses_and_their_eV_above_it_on_the_structures_mesh": [["Al to 2 Al and 2 Ru; C to 1 Ru; H to 1 Ru; F to 1 Al", 0.0], ["Al to 2 Al and 2 Ru; C to 1 Ru; F to 1 Al", 0.01]], "structure_Å": "Al1 0.00 0.00 2.01; C2 0.99 2.06 2.37; H3 0.09 2.64 2.64; H4 1.06 1.31 3.20; C5 2.22 2.92 2.62; H6 2.30 3.84 1.95; H7 2.19 3.40 3.61; H8 3.16 2.35 2.57; F9 -0.92 -0.04 3.40; F10 1.44 -1.07 2.15; Al(s) -1.82 1.37 -0.01; Al(s) 1.64 -1.04 0.14; Ru(s) -1.02 -1.10 -0.06; Ru(s) 0.76 1.48 0.16; Ru(s) 2.48 3.83 -0.01"}, "run_times": ["a search for a fragment's poses with the learned potential PET-MAD (74 atoms): 541 s on 16 vCPUs (AMD EPYC).", "relaxations with a learned potential, and not DFT (74 atoms): 32 s on one shared H100.", "rev-vdW-DF2 relaxation of a slab, 6 runs (64 to 74 atoms): 22 to 231 s each on 16 vCPUs (AMD EPYC, Intel Xeon).", "rev-vdW-DF2 single point on a slab, with a search for lower electronic states, 3 runs (64 to 74 atoms): 40 to 566 s each on 16 vCPUs (Intel Xeon).", "r²SCAN+rVV10 single point on a slab, with a search for lower electronic states, 2 runs (64 to 74 atoms): 60 to 81 s each on 16 vCPUs (AMD EPYC).", "optB88-vdW single point on a slab, with a search for lower electronic states, 2 runs (64 to 74 atoms): 36 to 61 s each on 16 vCPUs (AMD EPYC, Intel Xeon).", "RPBE single point on a slab, with a search for lower electronic states, 2 runs (64 to 74 atoms): 21 to 22 s each on 16 vCPUs (AMD EPYC, Intel Xeon).", "rev-vdW-DF2 force constants of an adsorbate by finite differences in the DFT code, 2 runs (74 atoms): 322 to 323 s each on 16 vCPUs (AMD EPYC)."]}